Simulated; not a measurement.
{"material": "amorphous SiO₂/largely crystalline HfO₂ with an oxide layer of 50% Be and 50% V, at 10.9×10¹⁴ cations/cm²", "family": "thinner and thicker dipole layers between amorphous silica and largely crystalline hafnia", "design": {"dopant": "V", "codopant": "Be", "share": 50, "cations": 12}, "added_cations_1e14_per_cm2": {"Be": 5.44, "V": 5.44}, "method": "Learned potentials made this structure. NEP89 quenched the two films, and PET-MAD relaxed them, and then, with every mass set to 25 u, melted the middle of the stack at 5000 K, held it at 3200 K for 4.5 ps, cooled it to 1400 K in 9 ps and then to 100 K, and relaxed it. r²SCAN at 500 eV (PAW, Γ point, dipole correction) then relaxed it for up to 12 steps, towards 0.12 eV/Å. Atoms tagged 0 stayed where the potentials put them, and those tagged 2 moved as one body. The undoped stacks' and crystalline oxides' values were calculated beforehand in the DFT code, with the same PAW files. A threshold shift is the vacuum step of a blank, which is the same stack with a layer of HfO₂, less this stack's. The blank's layer has as many cations as this one. What HSE06 adds to the blank is taken from a blank with eight. No cell was tested for whether bonds still join the silica to the hafnia.", "check_against_measurements": "At this dose the method failed its check. With La, Al and Y, mean shifts from the blank were 0.37 V off, where predicting no shift gives 0.29, though the three came out in the measured order. From the stack with no layer, which wasn't the check's zero, they were 0.20 V off. The measured values were interpolated or scaled from other doses, and the other elements and quantities are unchecked at this one. No measured shift was compared for Be. No measured shift was compared for V.", "limits": "There is no silicon channel, gate metal or fixed charge, and the layer was put at the interface by hand. The potentials have no explicit long-range electrostatics. PET-MAD's energies favour large dipoles more than r²SCAN's do, so it probably exaggerates differences between layers. The slab's free faces can set its gap. The melt's height is fixed by an assumed volume for each oxide, which the added thickness mostly repeats.", "note": "This is one small glass. Its step scatters from glass to glass by 0.6 to 1.2 V, depending on the layer, so only the mean of many is a prediction. A state's shares are as the DFT code divides it among the atoms, and another division would give other shares.", "zero_of_the_shifts": "The blank only adds HfO₂ to HfO₂, which should shift nothing, yet its vacuum step lies 0.41 ± 0.05 V from that of the stack with no layer, for an unknown cause. So the zero of these shifts is unsure by about that much, and those from the blank were mostly more negative than the measured ones. This layer's mean shift is negative from the blank and positive from the stack with no layer, so the calculation doesn't show which way it moves a threshold.", "threshold_shift_of_all_cells_V": {"mean": -0.042, "standard_error": 0.078, "cells": 124, "mean_from_the_stack_with_no_layer": 0.357}, "r2SCAN": {"vacuum_step_hafnia_less_silica_eV": -1.773, "slab_gap_eV": 1.879, "highest_filled_state_shares": {"Si": 0.02, "O": 0.93, "Hf": 0.0, "Be": 0.03, "V": 0.01}, "lowest_empty_state_shares": {"Si": 0.0, "O": 0.25, "Hf": 0.02, "Be": 0.0, "V": 0.72}, "threshold_shift_V": 0.27, "largest_force_left_eV_per_angstrom": 0.108, "dopants": {"Be": {"effective_coordination_number": 3.18, "oxygen_bond_angstrom": 1.576, "share_of_its_oxygens_on_Si": 0.4, "share_of_its_oxygens_on_Hf": 0.33}, "V": {"effective_coordination_number": 3.81, "oxygen_bond_angstrom": 1.707, "share_of_its_oxygens_on_Si": 0.0, "share_of_its_oxygens_on_Hf": 0.64}}, "Si_O_Si_bridges": 45, "oxygens_on_one_Si": 6, "O_O_bonds": 0}, "structure_from_the_learned_potentials": {"cell_angstrom": [10.5, 10.5, 30.0], "elements": "Si O O Si O O Si O O O O O O O O O O O Si Si O Si O O O O Si Si O O Si O O Si Si O Si O Si Si O O O O Si Si O O O O O O O Si Si O O O Si Si Si O O Si O O O Si O O O Si O O O O Hf O O O O Hf O O O O Hf O O O O O O Hf O Hf O O Hf O O O O Hf Hf Hf Hf Hf O Hf Hf Hf Hf O Hf Hf Hf O Hf O O O O Hf O Hf O O O O O O O O O O Hf O O Hf O Hf O O Be V O O O O O O O Be O V O O O V V O O V Be Be O O O Be V O O O O O Be", "tags": "001001101000110110010000100110111011001001111000011011011100100101110101111211211112112222121222212212221121211121221122111221112212122211222112111111111111111111111111111111111", "positions_angstrom": [[9.808, 4.388, 6.075], [6.827, 3.411, 7.868], [9.438, 6.96, 12.156], [0.954, 9.727, 6.522], [6.502, 7.398, 5.526], [4.928, 6.681, 9.92], [2.977, 4.492, 9.25], [2.878, 5.903, 8.43], [8.665, 7.642, 9.828], [0.759, 0.532, 5.536], [5.803, 4.938, 6.078], [9.678, 7.114, 7.53], [5.733, 7.593, 14.828], [4.316, 0.936, 11.654], [9.866, 4.404, 7.689], [3.079, 8.354, 9.313], [8.888, 1.805, 11.936], [4.779, 7.23, 7.363], [6.358, 0.833, 6.51], [8.506, 0.394, 11.199], [8.28, 4.0, 5.68], [10.03, 7.358, 5.967], [0.396, 3.266, 5.582], [7.738, 0.859, 7.409], [6.394, 4.398, 10.187], [0.888, 8.255, 5.841], [6.811, 3.658, 6.272], [9.975, 7.125, 10.671], [2.441, 9.81, 11.389], [4.859, 0.7, 7.226], [10.494, 4.356, 9.174], [0.784, 10.215, 16.139], [5.985, 2.806, 12.243], [3.263, 0.778, 7.66], [5.815, 3.36, 9.099], [3.319, 4.806, 10.823], [3.914, 7.117, 8.706], [10.159, 9.804, 7.544], [5.784, 1.465, 11.317], [6.037, 6.415, 6.721], [4.265, 3.652, 8.687], [8.304, 7.096, 14.576], [5.88, 1.894, 9.756], [1.528, 3.806, 9.095], [4.259, 6.069, 11.281], [0.844, 1.93, 6.387], [7.196, 6.24, 7.88], [6.655, 10.052, 5.529], [10.175, 5.834, 5.4], [1.842, 1.863, 11.4], [10.481, 5.774, 9.937], [2.39, 1.992, 6.95], [0.816, 8.023, 10.671], [2.894, 0.794, 10.877], [7.415, 8.677, 5.923], [9.293, 9.758, 11.959], [9.58, 3.45, 10.156], [3.134, 0.878, 9.271], [9.21, 0.554, 8.056], [8.287, 7.394, 8.298], [9.239, 3.36, 11.736], [6.299, 2.237, 5.665], [8.869, 8.301, 5.279], [2.39, 8.321, 10.802], [10.222, 1.77, 7.586], [8.046, 4.37, 12.214], [6.896, 0.303, 11.463], [6.462, 4.301, 11.8], [7.6, 8.695, 7.566], [8.948, 0.452, 9.637], [2.43, 9.941, 7.19], [9.65, 7.077, 13.762], [2.396, 0.211, 20.999], [7.42, 8.135, 16.875], [8.875, 3.996, 18.42], [6.282, 8.915, 24.71], [3.084, 4.29, 19.172], [9.38, 2.296, 20.511], [2.784, 8.918, 24.712], [9.894, 5.167, 21.098], [6.294, 0.33, 21.033], [3.669, 7.982, 18.944], [7.844, 0.958, 18.303], [4.528, 6.513, 22.707], [10.115, 7.904, 16.789], [6.752, 2.848, 19.733], [4.527, 2.515, 24.284], [9.78, 6.476, 24.669], [1.03, 9.237, 22.898], [2.78, 3.663, 24.721], [2.226, 8.017, 20.604], [6.278, 1.222, 24.654], [9.533, 9.755, 18.713], [2.781, 10.352, 23.178], [1.023, 1.267, 22.699], [6.282, 10.353, 23.182], [4.526, 1.262, 22.698], [5.432, 5.496, 12.284], [9.782, 10.357, 23.184], [9.782, 8.92, 24.716], [7.938, 6.208, 19.372], [4.531, 9.235, 22.893], [8.031, 1.266, 22.702], [4.532, 7.769, 24.288], [8.196, 0.347, 20.324], [8.658, 7.878, 18.417], [1.028, 2.515, 24.289], [8.292, 4.186, 20.376], [6.275, 3.664, 24.711], [0.988, 1.923, 20.593], [6.709, 7.011, 20.692], [1.124, 6.316, 20.614], [8.033, 7.769, 24.289], [4.284, 9.683, 19.556], [6.279, 5.103, 23.188], [2.779, 5.104, 23.194], [4.347, 0.866, 20.461], [0.239, 5.414, 17.182], [1.031, 7.771, 24.293], [9.778, 1.224, 24.659], [1.803, 8.667, 18.087], [2.234, 6.173, 18.681], [0.882, 0.868, 18.929], [9.78, 5.106, 23.195], [8.034, 6.515, 22.706], [0.924, 9.398, 19.827], [9.99, 10.304, 21.108], [6.581, 5.032, 21.136], [8.031, 3.989, 22.901], [8.035, 9.238, 22.896], [0.966, 3.732, 19.308], [2.781, 6.476, 24.665], [6.649, 3.016, 16.763], [2.776, 1.222, 24.649], [1.03, 3.99, 22.906], [6.284, 6.473, 24.659], [2.075, 0.108, 14.736], [4.87, 4.572, 18.152], [4.526, 3.986, 22.896], [8.029, 2.517, 24.288], [9.778, 3.666, 24.721], [9.939, 0.658, 17.298], [3.067, 2.525, 20.156], [1.026, 6.518, 22.711], [10.033, 9.059, 15.626], [5.68, 4.478, 16.646], [0.686, 0.619, 13.395], [6.02, 10.077, 15.822], [3.051, 1.701, 15.316], [3.22, 7.254, 11.756], [0.131, 5.872, 14.121], [7.611, 8.755, 19.996], [4.359, 8.178, 17.07], [7.152, 7.129, 15.553], [10.336, 2.57, 16.754], [4.896, 8.804, 15.568], [1.861, 3.975, 14.498], [2.038, 7.064, 15.95], [5.072, 6.897, 19.745], [6.514, 2.096, 18.264], [2.939, 3.401, 15.589], [4.502, 4.219, 15.371], [6.685, 5.699, 16.305], [1.169, 7.146, 17.242], [7.421, 9.538, 16.189], [10.249, 9.843, 13.079], [2.712, 5.098, 21.0], [8.831, 10.133, 15.954], [5.018, 1.418, 18.486], [0.593, 4.539, 13.731], [10.442, 3.917, 17.836], [10.371, 8.621, 14.104], [3.515, 9.318, 14.586], [10.395, 7.538, 19.581], [0.079, 3.442, 12.701], [2.48, 3.684, 17.183], [0.812, 1.932, 12.472]]}, "structure_after_r2SCAN": {"cell_angstrom": [10.5, 10.5, 30.0], "elements": "Si O O Si O O Si O O O O O O O O O O O Si Si O Si O O O O Si Si O O Si O O Si Si O Si O Si Si O O O O Si Si O O O O O O O Si Si O O O Si Si Si O O Si O O O Si O O O Si O O O O Hf O O O O Hf O O O O Hf O O O O O O Hf O Hf O O Hf O O O O Hf Hf Hf Hf Hf O Hf Hf Hf Hf O Hf Hf Hf O Hf O O O O Hf O Hf O O O O O O O O O O Hf O O Hf O Hf O O Be V O O O O O O O Be O V O O O V V O O V Be Be O O O Be V O O O O O Be", "tags": "001001101000110110010000100110111011001001111000011011011100100101110101111211211112112222121222212212221121211121221122111221112212122211222112111111111111111111111111111111111", "positions_angstrom": [[9.808, 4.388, 6.075], [6.827, 3.411, 7.868], [9.509, 6.846, 12.099], [0.954, 9.727, 6.522], [6.502, 7.398, 5.526], [4.923, 6.66, 9.918], [2.979, 4.49, 9.244], [2.878, 5.903, 8.43], [8.689, 7.625, 9.826], [0.759, 0.532, 5.536], [5.803, 4.938, 6.078], [9.678, 7.114, 7.53], [6.039, 7.383, 14.707], [4.314, 0.966, 11.665], [9.866, 4.404, 7.689], [3.09, 8.356, 9.328], [8.886, 1.769, 11.894], [4.779, 7.23, 7.363], [6.358, 0.833, 6.51], [8.486, 0.347, 11.196], [8.28, 4.0, 5.68], [10.03, 7.358, 5.967], [0.396, 3.266, 5.582], [7.738, 0.859, 7.409], [6.412, 4.384, 10.19], [0.888, 8.255, 5.841], [6.811, 3.658, 6.272], [10.025, 7.113, 10.622], [2.524, 9.779, 11.467], [4.859, 0.7, 7.226], [10.523, 4.36, 9.158], [1.076, 9.916, 16.011], [6.015, 2.791, 12.242], [3.263, 0.778, 7.66], [5.818, 3.359, 9.098], [3.321, 4.792, 10.821], [3.914, 7.117, 8.706], [10.159, 9.804, 7.544], [5.79, 1.462, 11.313], [6.037, 6.415, 6.721], [4.265, 3.652, 8.687], [8.606, 6.841, 14.579], [5.877, 1.893, 9.756], [1.545, 3.781, 9.077], [4.268, 6.048, 11.284], [0.844, 1.93, 6.387], [7.196, 6.24, 7.88], [6.655, 10.052, 5.529], [10.175, 5.834, 5.4], [1.818, 1.807, 11.389], [10.585, 5.807, 9.86], [2.39, 1.992, 6.95], [0.831, 8.069, 10.688], [2.906, 0.776, 10.88], [7.415, 8.677, 5.923], [9.227, 9.701, 11.991], [9.614, 3.496, 10.18], [3.141, 0.839, 9.278], [9.21, 0.554, 8.056], [8.287, 7.394, 8.298], [9.263, 3.322, 11.746], [6.299, 2.237, 5.665], [8.869, 8.301, 5.279], [2.415, 8.308, 10.817], [10.222, 1.77, 7.586], [8.07, 4.332, 12.23], [6.874, 0.275, 11.452], [6.489, 4.286, 11.802], [7.6, 8.695, 7.566], [8.948, 0.407, 9.638], [2.43, 9.941, 7.19], [9.882, 6.917, 13.67], [2.686, -0.147, 20.908], [7.692, 7.824, 16.823], [9.162, 3.629, 18.326], [6.584, 8.554, 24.615], [3.348, 3.912, 19.062], [9.68, 1.949, 20.42], [3.085, 8.557, 24.617], [10.195, 4.816, 21.01], [6.587, -0.034, 20.924], [3.992, 7.609, 18.836], [8.153, 0.648, 18.237], [4.83, 6.151, 22.613], [10.437, 7.6, 16.669], [7.028, 2.544, 19.637], [4.828, 2.153, 24.189], [10.082, 6.115, 24.574], [1.332, 8.876, 22.804], [3.082, 3.302, 24.626], [2.534, 7.662, 20.511], [6.58, 0.86, 24.56], [9.857, 9.42, 18.616], [3.082, 9.991, 23.084], [1.324, 0.906, 22.604], [6.584, 9.992, 23.087], [4.828, 0.901, 22.603], [5.445, 5.471, 12.277], [10.083, 9.995, 23.09], [10.084, 8.559, 24.622], [8.275, 5.873, 19.278], [4.833, 8.874, 22.798], [8.332, 0.904, 22.608], [4.834, 7.407, 24.194], [8.498, -0.008, 20.229], [8.987, 7.547, 18.314], [1.33, 2.153, 24.194], [8.59, 3.85, 20.276], [6.577, 3.302, 24.617], [1.272, 1.561, 20.509], [7.081, 6.68, 20.628], [1.43, 5.963, 20.514], [8.335, 7.408, 24.194], [4.522, 9.36, 19.384], [6.58, 4.742, 23.093], [3.081, 4.743, 23.099], [4.637, 0.5, 20.344], [0.502, 5.103, 17.104], [1.333, 7.41, 24.199], [10.08, 0.863, 24.564], [2.12, 8.321, 17.981], [2.536, 5.818, 18.58], [1.2, 0.53, 18.83], [10.082, 4.745, 23.1], [8.335, 6.154, 22.612], [1.252, 9.054, 19.723], [10.313, 9.969, 21.01], [6.895, 4.698, 21.043], [8.333, 3.628, 22.807], [8.336, 8.876, 22.801], [1.239, 3.387, 19.207], [3.082, 6.114, 24.57], [6.908, 2.728, 16.682], [3.078, 0.86, 24.555], [1.331, 3.629, 22.812], [6.585, 6.112, 24.564], [2.218, -0.249, 14.476], [5.102, 4.3, 18.033], [4.828, 3.625, 22.802], [8.33, 2.156, 24.194], [10.08, 3.304, 24.626], [10.258, 0.339, 17.215], [3.36, 2.162, 20.06], [1.328, 6.156, 22.616], [10.304, 8.793, 15.555], [5.892, 4.158, 16.522], [0.698, 0.498, 13.353], [6.278, 9.802, 15.834], [3.137, 1.374, 15.075], [3.224, 7.228, 11.764], [0.47, 5.789, 13.932], [7.964, 8.418, 19.908], [4.666, 7.794, 16.96], [7.402, 6.857, 15.49], [10.632, 2.247, 16.65], [5.161, 8.537, 15.492], [2.002, 3.752, 14.454], [2.371, 6.69, 15.879], [5.432, 6.639, 19.704], [6.809, 1.781, 18.17], [3.111, 3.059, 15.454], [4.701, 3.835, 15.264], [6.863, 5.4, 16.145], [1.472, 6.809, 17.152], [7.684, 9.243, 16.161], [10.25, 9.757, 13.053], [3.001, 4.727, 20.893], [9.095, 9.825, 15.908], [5.317, 1.097, 18.387], [0.79, 4.389, 13.66], [10.725, 3.585, 17.733], [10.579, 8.475, 13.984], [3.771, 9.063, 14.53], [10.721, 7.186, 19.46], [0.096, 3.331, 12.721], [2.724, 3.275, 17.079], [0.797, 1.823, 12.48]]}, "run_times": ["melt and quench of 2 cells with the learned potential PET-MAD, 64 runs (177 atoms): 2,160 to 5,797 s each on 4 vCPUs (AMD EPYC, Intel Xeon).", "r²SCAN relaxation, 128 runs (177 atoms): 133 to 955 s each on 16 vCPUs (AMD EPYC, Intel Xeon).", "HSE06 single point, 4 runs (177 atoms): 702 to 1,275 s each on 16 vCPUs (AMD EPYC, Intel Xeon)."]}